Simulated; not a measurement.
{"material": "amorphous Ta₀.₉Si₀.₁O₂.₄₅ on monolayer MoTe₂", "family": "amorphous insulators on monolayer channels", "design": {"channel": "MoTe2", "host": "Ta", "guest": "Si", "share": 0.1, "nitrogen": 0}, "what": "one periodic stack of amorphous Ta₀.₉Si₀.₁O₂.₄₅ and monolayer MoTe₂, with two interfaces", "formula": "Mo12Ta36H8O102Si4Te24", "method": "A stack is periodic, with one perfect trigonal prismatic sheet of 12 formula units between the two faces of a film of the insulator. The film was melted and quenched alone by the learned potential PET-MAD, with every mass set to 25 u, and four hydrogens on each face, which extra anions balance (two H₂O in an oxide). Restraints kept it within 21 Å, the anions apart, and each hydrogen on an anion near its face. That potential, with D3's dispersion, laid the sheet on the film and set the stack's height. Then r²SCAN+rVV10 relaxed its atoms for up to about eight steps at Γ, and r²SCAN at one other k-point lined up the sheet and the film's middle by the potentials at their atoms. The insulator's edges are medians over 6 cells of the glass alone, which PET-MAD quenched and r²SCAN relaxed. They are from PBE0 with 1/ε∞ of exact exchange, in one snapshot of PET-MAD's zero-point and 300 K vibrations. The sheet is cut from the 2H crystal, as r²SCAN+rVV10 relaxes that. Its edges are the free sheet's in HSE06, each moved as spin–orbit coupling moves r²SCAN's. The code is our DFT code, but for the crystal, the spin–orbit shifts and the glass's ε∞, which are VASP's.", "check_against_measurements": {"summary": "This method failed its check, against 20 barriers for holes by photoemission on MoS₂ and WS₂ of one or more layers. A change of insulator was 1.31 eV off (root mean square), where 0.5 was allowed and predicting no change gives 1.28. The values were 1.0 eV off, and the worst, one each of TiO₂ and ZnO, 2.5 eV. Three changes of channel on silica were 0.95 eV off, against 0.57. Six conduction edges by internal photoemission were from 0.4 eV too low to 1.4 eV too high. These figures are from before hydrogen was tethered to the anions in the melt. The channel's gap, which the barrier for electrons subtracts, is unchecked, as are the density, the permittivity and the bonds.", "properties": {}}, "caveats": ["The barriers rest on the dipoles of the film's faces, which the potential and the assumed amount of hydrogen set, and the standard errors leave that out. The potential feels no long-range field, and nothing keeps a film unpolarised. So a stack's barriers are for the film's middle, between faces whose own can differ by 2 eV. An insulator that is grown on a sheet may meet it quite differently, and its screening of the sheet's gap isn't included.", "A stack has a gap if r²SCAN gives it over 0.3 eV at its one k-point. The others are averaged in, and the mean is unsound if they are the majority.", "By our own rule, a cell is partly crystallised if its cations' strongest Bragg peak is over half a perfect crystal's. Glassy ones have 0.15 to 0.4 of it, and some lie between.", "The hybrid's gaps of these glasses can miss those of real films by about 2 eV either way. Silica's is 9.9 eV against a measured 8.9 (Afanas'ev and Stesmans, 2000).", "The quick quench leaves defects in some films, such as molecules of water, or silicon with under four anions."], "this_stack": {"electron_barrier_ev": -0.533, "hole_barrier_ev": 4.947, "r2scan_gap_at_one_k_point_ev": 0.157}, "mean_of_all_stacks": {"electron_barrier_ev": 0.47, "hole_barrier_ev": 3.946, "percent_with_a_gap": 93.75}, "partly_crystallised": false, "strongest_bragg_peak_of_the_cations": 0.268, "closest_pair_across_without_hydrogen": {"atoms": "Te–O", "angstrom": 2.79}, "hydrogens_on_no_anion": 0, "oxygens_with_two_or_more_hydrogens": 1, "silicons_with_under_four_anions": 0, "quench_ps": 13.8, "structure_from_learned_potential": {"lattice_angstrom": [[12.271, 0.0, 0.0], [-6.135, 10.627, 0.0], [0.0, 0.0, 26.08]], "sites_fractional": [["Mo", 0.1511, 0.6903, 0.0726], ["Te", 0.8174, 0.3527, 0.0057], ["Te", 0.8204, 0.3551, 0.1439], ["Mo", 0.3195, 0.0213, 0.0757], ["Te", 0.9829, 0.6871, 0.0044], ["Te", 0.9859, 0.6874, 0.1431], ["Mo", 0.1526, 0.1885, 0.0749], ["Te", 0.8181, 0.8542, 0.0067], ["Te", 0.8188, 0.8535, 0.1442], ["Mo", 0.3195, 0.5223, 0.0742], ["Te", 0.9859, 0.1873, 0.0056], ["Te", 0.9875, 0.1907, 0.1441], ["Mo", 0.4855, 0.8535, 0.0754], ["Te", 0.1526, 0.5213, 0.0048], ["Te", 0.1513, 0.5263, 0.1403], ["Mo", 0.486, 0.3541, 0.075], ["Te", 0.1533, 0.021, 0.0063], ["Te", 0.1518, 0.0212, 0.1438], ["Mo", 0.6508, 0.6868, 0.0755], ["Te", 0.3193, 0.3541, 0.006], ["Te", 0.3195, 0.3554, 0.1435], ["Mo", 0.8209, 0.0222, 0.0759], ["Te", 0.4859, 0.688, 0.0053], ["Te", 0.4837, 0.6865, 0.1448], ["Mo", 0.6528, 0.1873, 0.0759], ["Te", 0.3198, 0.8562, 0.0064], ["Te", 0.3178, 0.853, 0.1439], ["Mo", 0.8183, 0.5204, 0.0746], ["Te", 0.4862, 0.1865, 0.0066], ["Te", 0.4861, 0.188, 0.1446], ["Mo", 0.9854, 0.8538, 0.0748], ["Te", 0.6513, 0.5208, 0.0061], ["Te", 0.6521, 0.5201, 0.1444], ["Mo", 0.9854, 0.3547, 0.074], ["Te", 0.6547, 0.0214, 0.0075], ["Te", 0.6523, 0.0198, 0.1446], ["Si", 0.7759, 0.5946, 0.5339], ["O", 0.0235, 0.9257, 0.6782], ["Ta", 0.3617, 0.2169, 0.4111], ["O", 0.5478, 0.7216, 0.5392], ["Ta", 0.2282, 0.4689, 0.2866], ["Ta", 0.8529, 0.9691, 0.409], ["O", 0.894, 0.2302, 0.5453], ["O", 0.1792, 0.7721, 0.5717], ["O", 0.2489, 0.9603, 0.8697], ["O", 0.7588, 0.9444, 0.5604], ["O", 0.1123, 0.3155, 0.7634], ["Ta", 0.9285, 0.7477, 0.3884], ["O", 0.7377, 0.4989, 0.4871], ["Ta", 0.8524, 0.7071, 0.8056], ["O", 0.7974, 0.7035, 0.6511], ["O", 0.1769, 0.4203, 0.2235], ["O", 0.6584, 0.9012, 0.8205], ["O", 0.5537, 0.2256, 0.6247], ["O", 0.9365, 0.6859, 0.3235], ["O", 0.6947, 0.4558, 0.302], ["O", 0.8065, 0.9571, 0.6599], ["Si", 0.259, 0.5961, 0.4224], ["O", 0.5516, 0.8322, 0.7384], ["O", 0.4097, 0.6829, 0.4408], ["Ta", 0.1681, 0.9626, 0.8073], ["O", 0.2801, 0.8642, 0.3277], ["Ta", 0.0275, 0.6141, 0.5858], ["O", 0.055, 0.4352, 0.7013], ["O", 0.8787, 0.5796, 0.8309], ["O", 0.3333, 0.7135, 0.9024], ["O", 0.2191, 0.6933, 0.4009], ["O", 0.9094, 0.4258, 0.4793], ["Ta", 0.1201, 0.0846, 0.6235], ["Ta", 0.872, 0.898, 0.5205], ["O", 0.9131, 0.8593, 0.4513], ["O", 0.7563, 0.4071, 0.3991], ["Ta", 0.6386, 0.151, 0.6577], ["O", 0.275, 0.1996, 0.4744], ["O", 0.0758, 0.3266, 0.3168], ["O", 0.6959, 0.6761, 0.8337], ["O", 0.8791, 0.0298, 0.478], ["Ta", 0.606, 0.7392, 0.7928], ["O", 0.3051, 0.8395, 0.6736], ["O", 0.9899, 0.1104, 0.3799], ["O", 0.3148, 0.2912, 0.8246], ["O", 0.39, 0.2706, 0.7344], ["Ta", 0.8788, 0.3261, 0.7253], ["Ta", 0.4303, 0.0295, 0.8518], ["O", 0.3452, 0.0572, 0.4058], ["O", 0.4873, 0.9047, 0.2626], ["O", 0.6521, 0.0501, 0.6009], ["O", 0.5026, 0.8073, 0.6298], ["O", 0.135, 0.6997, 0.8433], ["Ta", 0.9952, 0.511, 0.8357], ["Ta", 0.4459, 0.2697, 0.8083], ["O", 0.4926, 0.2086, 0.8672], ["O", 0.2473, 0.2653, 0.38], ["O", 0.4866, 0.9789, 0.9098], ["O", 0.5762, 0.925, 0.4879], ["O", 0.13, 0.2998, 0.5182], ["O", 0.5266, 0.7648, 0.3477], ["Ta", 0.5486, 0.8784, 0.561], ["O", 0.0665, 0.4971, 0.5621], ["O", 0.3519, 0.0847, 0.7908], ["O", 0.2405, 0.2057, 0.5843], ["Ta", 0.401, 0.8122, 0.3141], ["O", 0.1267, 0.0833, 0.7892], ["O", 0.7691, 0.7212, 0.5294], ["O", 0.5715, 0.6264, 0.7331], ["O", 0.5288, 0.5296, 0.3547], ["O", 0.5172, 0.3359, 0.4296], ["O", 0.1594, 0.5229, 0.8114], ["O", 0.976, 0.4576, 0.898], ["O", 0.1618, 0.8743, 0.7474], ["O", 0.4505, 0.9037, 0.3872], ["O", 0.9964, 0.8457, 0.8312], ["O", 0.3586, 0.4341, 0.2885], ["O", 0.002, 0.1442, 0.6149], ["Ta", 0.2102, 0.5014, 0.7359], ["Ta", 0.3882, 0.5968, 0.5165], ["O", 0.6701, 0.7863, 0.4234], ["O", 0.4646, 0.2787, 0.3407], ["O", 0.0058, 0.9593, 0.5657], ["O", 0.9373, 0.6283, 0.4318], ["Ta", 0.4081, 0.7674, 0.6901], ["O", 0.4434, 0.6575, 0.8202], ["O", 0.1044, 0.8615, 0.3939], ["Ta", 0.3089, 0.6979, 0.8352], ["Ta", 0.8335, 0.5689, 0.6785], ["Ta", 0.1664, 0.8651, 0.675], ["O", 0.7191, 0.9999, 0.394], ["O", 0.7399, 0.6199, 0.3873], ["Ta", 0.6527, 0.0176, 0.772], ["O", 0.3874, 0.463, 0.4773], ["O", 0.5782, 0.0954, 0.8058], ["Si", 0.8354, 0.4837, 0.4484], ["O", 0.6867, 0.7195, 0.283], ["Ta", 0.108, 0.2892, 0.3819], ["O", 0.3323, 0.4383, 0.7374], ["O", 0.2273, 0.0032, 0.6326], ["Ta", 0.5619, 0.8629, 0.4216], ["O", 0.2877, 0.6829, 0.7515], ["O", 0.8839, 0.4882, 0.7269], ["Ta", 0.8478, 0.8496, 0.6895], ["O", 0.8866, 0.6937, 0.737], ["O", 0.0351, 0.7044, 0.6539], ["O", 0.9047, 0.3546, 0.7972], ["O", 0.575, 0.4281, 0.7844], ["O", 0.2926, 0.6459, 0.2872], ["O", 0.2008, 0.5322, 0.4791], ["Ta", 0.842, 0.1103, 0.598], ["O", 0.8795, 0.4941, 0.6251], ["Ta", 0.5053, 0.455, 0.7191], ["O", 0.6947, 0.5148, 0.5833], ["O", 0.4616, 0.338, 0.5477], ["O", 0.2311, 0.4856, 0.3809], ["O", 0.3279, 0.4783, 0.5677], ["Ta", 0.0239, 0.3714, 0.5043], ["O", 0.0193, 0.3149, 0.4349], ["O", 0.1648, 0.1764, 0.6879], ["Ta", 0.6324, 0.4364, 0.364], ["O", 0.4496, 0.4164, 0.6483], ["Ta", 0.6458, 0.7006, 0.3538], ["O", 0.3862, 0.8712, 0.8177], ["O", 0.5578, 0.0212, 0.7044], ["O", 0.793, 0.1244, 0.8416], ["O", 0.8472, 0.8481, 0.3576], ["O", 0.927, 0.6452, 0.543], ["O", 0.277, 0.8634, 0.4778], ["O", 0.6563, 0.4615, 0.6847], ["Ta", 0.2941, 0.3223, 0.5239], ["Ta", 0.2125, 0.2462, 0.7535], ["Si", 0.3048, 0.8367, 0.5349], ["O", 0.8268, 0.2199, 0.6512], ["O", 0.7933, 0.83, 0.7596], ["O", 0.7044, 0.2736, 0.7103], ["O", 0.3146, 0.594, 0.675], ["Ta", 0.5468, 0.3742, 0.6066], ["O", 0.8046, 0.1402, 0.7449], ["O", 0.3571, 0.7363, 0.539], ["O", 0.4316, 0.9475, 0.5622], ["Ta", 0.2638, 0.875, 0.401], ["H", 0.4407, 0.2673, 0.3051], ["H", 0.4232, 0.4661, 0.3168], ["H", 0.7643, 0.7885, 0.2706], ["H", 0.8654, 0.6113, 0.3083], ["H", 0.7521, 0.1079, 0.8746], ["H", 0.8374, 0.2151, 0.836], ["H", 0.1356, 0.7469, 0.8731], ["H", 0.4538, 0.8881, 0.9139]]}, "structure_after_r2scan": {"lattice_angstrom": [[12.271, 0.0, 0.0], [-6.135, 10.627, 0.0], [0.0, 0.0, 26.08]], "sites_fractional": [["Mo", 0.1471, 0.7233, 0.0713], ["Te", 0.8149, 0.3864, 0.0043], ["Te", 0.8172, 0.3892, 0.1422], ["Mo", 0.3179, 0.0565, 0.073], ["Te", 0.9816, 0.7215, 0.0019], ["Te", 0.983, 0.7215, 0.1418], ["Mo", 0.1493, 0.2223, 0.0725], ["Te", 0.816, 0.8881, 0.0043], ["Te", 0.8171, 0.8866, 0.1421], ["Mo", 0.318, 0.5566, 0.0722], ["Te", 0.9829, 0.2215, 0.0035], ["Te", 0.9848, 0.2226, 0.1426], ["Mo", 0.4837, 0.8866, 0.0732], ["Te", 0.1483, 0.5539, 0.0038], ["Te", 0.1497, 0.5601, 0.1395], ["Mo", 0.4848, 0.3867, 0.0716], ["Te", 0.1502, 0.0552, 0.004], ["Te", 0.1495, 0.0551, 0.1413], ["Mo", 0.6488, 0.721, 0.0732], ["Te", 0.3171, 0.3885, 0.0033], ["Te", 0.3198, 0.3887, 0.14], ["Mo", 0.8198, 0.0557, 0.0738], ["Te", 0.485, 0.722, 0.0036], ["Te", 0.4821, 0.7201, 0.1428], ["Mo", 0.6492, 0.2215, 0.0739], ["Te", 0.3159, 0.8887, 0.005], ["Te", 0.3154, 0.8874, 0.1416], ["Mo", 0.8177, 0.5559, 0.0723], ["Te", 0.4845, 0.2199, 0.0035], ["Te", 0.483, 0.2221, 0.1425], ["Mo", 0.9827, 0.8865, 0.0724], ["Te", 0.6507, 0.5556, 0.0034], ["Te", 0.6497, 0.5534, 0.1413], ["Mo", 0.9823, 0.3869, 0.0729], ["Te", 0.6539, 0.0562, 0.006], ["Te", 0.6505, 0.0541, 0.1425], ["Si", 0.7803, 0.5831, 0.5366], ["O", 0.0248, 0.9163, 0.6781], ["Ta", 0.3659, 0.2075, 0.4105], ["O", 0.5495, 0.7106, 0.5417], ["Ta", 0.2301, 0.4618, 0.2822], ["Ta", 0.8584, 0.9627, 0.4095], ["O", 0.8961, 0.2176, 0.5443], ["O", 0.1798, 0.7595, 0.5759], ["O", 0.2471, 0.9564, 0.8698], ["O", 0.7645, 0.9334, 0.561], ["O", 0.1031, 0.3058, 0.7559], ["Ta", 0.9304, 0.7377, 0.3892], ["O", 0.7399, 0.4872, 0.4898], ["Ta", 0.8464, 0.7086, 0.8081], ["O", 0.802, 0.6924, 0.6526], ["O", 0.1729, 0.4248, 0.2204], ["O", 0.6531, 0.8951, 0.8231], ["O", 0.5557, 0.2182, 0.625], ["O", 0.9398, 0.6749, 0.3253], ["O", 0.7026, 0.4488, 0.3031], ["O", 0.8089, 0.9443, 0.6602], ["Si", 0.2614, 0.5873, 0.4255], ["O", 0.5549, 0.8327, 0.7398], ["O", 0.4111, 0.6747, 0.4442], ["Ta", 0.1648, 0.9569, 0.8081], ["O", 0.2823, 0.8556, 0.3306], ["Ta", 0.0287, 0.5986, 0.5909], ["O", 0.0547, 0.4358, 0.6959], ["O", 0.865, 0.575, 0.8307], ["O", 0.3196, 0.7081, 0.9005], ["O", 0.2192, 0.6822, 0.4035], ["O", 0.9117, 0.4158, 0.4798], ["Ta", 0.1235, 0.0734, 0.6234], ["Ta", 0.8767, 0.8867, 0.5212], ["O", 0.9156, 0.8486, 0.4517], ["O", 0.7566, 0.397, 0.4008], ["Ta", 0.6438, 0.1449, 0.6563], ["O", 0.279, 0.1914, 0.4745], ["O", 0.0839, 0.32, 0.3163], ["O", 0.6885, 0.6731, 0.8361], ["O", 0.8844, 0.0196, 0.4789], ["Ta", 0.5974, 0.7333, 0.7957], ["O", 0.3098, 0.8339, 0.6745], ["O", 0.9943, 0.1039, 0.3813], ["O", 0.3058, 0.2846, 0.8247], ["O", 0.3869, 0.267, 0.7354], ["Ta", 0.8851, 0.3187, 0.7238], ["Ta", 0.4271, 0.0233, 0.8528], ["O", 0.3486, 0.0472, 0.4082], ["O", 0.4948, 0.8989, 0.2668], ["O", 0.6553, 0.041, 0.5999], ["O", 0.5127, 0.8011, 0.6316], ["O", 0.1231, 0.6926, 0.8401], ["Ta", 0.9795, 0.5044, 0.8285], ["Ta", 0.439, 0.2647, 0.8102], ["O", 0.4887, 0.2021, 0.8668], ["O", 0.2511, 0.2549, 0.3793], ["O", 0.4872, 0.9685, 0.9061], ["O", 0.5804, 0.9152, 0.49], ["O", 0.133, 0.2894, 0.5187], ["O", 0.5291, 0.7557, 0.3506], ["Ta", 0.5486, 0.8685, 0.5622], ["O", 0.064, 0.4815, 0.5647], ["O", 0.3479, 0.0823, 0.7907], ["O", 0.2446, 0.1948, 0.5844], ["Ta", 0.4044, 0.8035, 0.3161], ["O", 0.1216, 0.0763, 0.7877], ["O", 0.7736, 0.7097, 0.5309], ["O", 0.5652, 0.6232, 0.7338], ["O", 0.532, 0.519, 0.3533], ["O", 0.519, 0.3279, 0.4301], ["O", 0.1491, 0.519, 0.8044], ["O", 0.9667, 0.4531, 0.8903], ["O", 0.1631, 0.8685, 0.7485], ["O", 0.4518, 0.8922, 0.3905], ["O", 0.9939, 0.8445, 0.8328], ["O", 0.3611, 0.4261, 0.281], ["O", 0.0048, 0.1328, 0.615], ["Ta", 0.2078, 0.4963, 0.7329], ["Ta", 0.3897, 0.5866, 0.5192], ["O", 0.6722, 0.7751, 0.4247], ["O", 0.4686, 0.2671, 0.3407], ["O", 0.0122, 0.9485, 0.5656], ["O", 0.938, 0.619, 0.4337], ["Ta", 0.4122, 0.7629, 0.6905], ["O", 0.4362, 0.6528, 0.822], ["O", 0.1065, 0.8509, 0.3963], ["Ta", 0.2969, 0.693, 0.834], ["Ta", 0.8355, 0.56, 0.6844], ["Ta", 0.1685, 0.8566, 0.6765], ["O", 0.7221, 0.9911, 0.3963], ["O", 0.7415, 0.61, 0.3883], ["Ta", 0.655, 0.0144, 0.7738], ["O", 0.3891, 0.4545, 0.4786], ["O", 0.5724, 0.0875, 0.804], ["Si", 0.8366, 0.4741, 0.4497], ["O", 0.6879, 0.71, 0.2846], ["Ta", 0.1161, 0.2854, 0.3813], ["O", 0.3283, 0.433, 0.7383], ["O", 0.2303, 0.9939, 0.6333], ["Ta", 0.5661, 0.853, 0.4232], ["O", 0.2989, 0.678, 0.7506], ["O", 0.895, 0.4894, 0.7351], ["Ta", 0.8489, 0.8375, 0.6913], ["O", 0.8865, 0.6921, 0.7393], ["O", 0.0372, 0.6938, 0.6583], ["O", 0.9008, 0.3374, 0.7957], ["O", 0.568, 0.4257, 0.7863], ["O", 0.2963, 0.638, 0.29], ["O", 0.2009, 0.5222, 0.4821], ["Ta", 0.8457, 0.0995, 0.5973], ["O", 0.8812, 0.4827, 0.6315], ["Ta", 0.5041, 0.4522, 0.721], ["O", 0.6983, 0.5047, 0.5861], ["O", 0.4663, 0.3332, 0.5487], ["O", 0.2355, 0.4746, 0.386], ["O", 0.3293, 0.4664, 0.5696], ["Ta", 0.026, 0.3609, 0.5038], ["O", 0.0221, 0.3048, 0.4354], ["O", 0.169, 0.1671, 0.6871], ["Ta", 0.6352, 0.4276, 0.3638], ["O", 0.452, 0.4103, 0.6497], ["Ta", 0.6481, 0.6905, 0.3543], ["O", 0.3745, 0.8652, 0.8154], ["O", 0.5614, 0.0213, 0.704], ["O", 0.7913, 0.1175, 0.839], ["O", 0.8493, 0.8379, 0.3591], ["O", 0.9294, 0.6293, 0.5473], ["O", 0.2753, 0.8507, 0.4807], ["O", 0.6573, 0.4569, 0.6894], ["Ta", 0.2962, 0.3117, 0.5242], ["Ta", 0.2081, 0.2387, 0.7528], ["Si", 0.3031, 0.8246, 0.5378], ["O", 0.8309, 0.2085, 0.6498], ["O", 0.7897, 0.8226, 0.7611], ["O", 0.7179, 0.278, 0.706], ["O", 0.3116, 0.59, 0.6723], ["Ta", 0.5479, 0.3663, 0.6082], ["O", 0.8045, 0.133, 0.7427], ["O", 0.3592, 0.7265, 0.5416], ["O", 0.4313, 0.9363, 0.5645], ["Ta", 0.2659, 0.8648, 0.403], ["H", 0.4421, 0.2534, 0.3053], ["H", 0.426, 0.459, 0.3084], ["H", 0.7507, 0.7768, 0.2637], ["H", 0.8728, 0.6032, 0.3068], ["H", 0.7597, 0.0996, 0.8738], ["H", 0.8408, 0.2089, 0.8335], ["H", 0.118, 0.7278, 0.8727], ["H", 0.4513, 0.8801, 0.9163]]}, "definitions": "The barrier for holes is the channel's valence edge less the insulator's, and that for electrons is the insulator's conduction edge less the channel's. By our own rule, the glass's valence edge passes over one filled level for every 20 anions, which in oxides usually puts it 0.2 to 0.7 eV under the highest, and with nitrogen can put it further. Its conduction edge passes over up to as many empty levels that are spread over fewer than ten atoms.", "run_times": ["r²SCAN and HSE06 on the channel in our DFT code, 2 runs (3 to 12 atoms): 17 to 235 s each on 16 vCPUs (AMD EPYC, Intel Xeon).", "melt, quench and vibrations of the glass with PET-MAD, 6 runs (100 atoms): 1,555 to 1,980 s each on 4 vCPUs (AMD EPYC).", "r²SCAN relaxation of the glass in our DFT code, 6 runs (100 atoms): 198 to 371 s each on 16 vCPUs (AMD EPYC, Intel Xeon).", "levels of the glass in our DFT code, once with HSE06 and twice with dielectric-dependent PBE0, 6 runs (100 atoms): 230 to 503 s each on 16 vCPUs (AMD EPYC, Intel Xeon).", "melt and quench of the film with PET-MAD, 16 runs (150 atoms): 1,159 to 2,894 s each on 4 vCPUs (AMD EPYC, Intel Xeon).", "relaxation of the sheet on the film with PET-MAD and D3, 16 runs (186 atoms): 396 to 979 s each on 4 vCPUs (AMD EPYC, Intel Xeon).", "r²SCAN+rVV10 relaxation of the stack in our DFT code, 16 runs (186 atoms): 117 to 529 s each on 16 vCPUs (AMD EPYC, Intel Xeon)."]}